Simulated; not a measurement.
{"formula": "SiP2O7", "space_group": "Pa-3", "property": "relaxed structure and ground state", "method": {"name": "revPBE+D3", "program": "dft", "in_general": "The crystal is relaxed with density functional theory in a plane-wave PAW code, using revPBE+D3, with spin. That is revPBE, a GGA functional, with the D3(BJ) correction for dispersion forces. DFT starts from a learned potential's guess (PET-MAD or PET-OMat) where that lies near the starting structure, and from the starting structure too where the guess goes far. A few collinear magnetic orders are tried wherever a moment survives, and the relaxation keeps the starting symmetry unless such an order lowers it. All this is at 0 K, for perfectly ordered crystals, without zero-point energy, spin–orbit coupling or a Hubbard U.", "caveats": ["This is the small average cell, with straight P–O–P links. The real cubic crystal has a cell 27 times as large, in which most are bent."]}, "structure": {"cell": {"a": 7.68}, "sites": [["Si", "4a", 0, 0, 0], ["P", "8c", 0.3793, 0.3793, 0.3793], ["O", "4b", 0.5, 0.5, 0.5], ["O", "24d", 0.0614, 0.6918, 0.391]], "relaxed_in": "revPBE+D3", "starting_structure": "a calculated one from the Materials Project", "before_relaxation": {"space_group": "Pa-3", "cell": {"a": 7.734}, "sites": [["Si", "4a", 0, 0, 0], ["P", "8c", 0.381, 0.381, 0.381], ["O", "4b", 0.5, 0.5, 0.5], ["O", "24d", 0.0609, 0.6952, 0.3988]]}}, "values": {"volume_Å3_per_atom": 11.33, "density_g_per_cm3": 2.96, "formation_energy_eV_per_atom": -2.149, "band_gap_eV": 5.7, "least_direct_gap_eV": 5.7, "magnetic_order": "none"}, "notes_on_the_results": {"notes": ["Relaxed SiP₂O₇: space group Pa-3, 40 atoms in the primitive cell, 11.33 Å³ per atom, 2.96 g/cm³", "Neighbours: Si has 6 O at 1.76 Å [SiO₆ octahedron]. P has 4 O (3 at 1.51 and 1 at 1.61 Å). O1 has 2 P at 1.61 Å (180° apart). O2 has 1 P at 1.51 Å and 1 Si at 1.76 Å (P–O–Si 155°).", "Formation energy: −2.149 eV per atom, from Si (space group Fd-3m), black P (space group Cmce; measured enthalpies start from red P or else from white P, which lies higher) and O₂ molecules.", "Magnetism: no moments survive from a start with parallel spins.", "Band gap (revPBE+D3): 5.70 eV, direct, at Γ."]}, "run_times": {"this_calculation": ["The learned potential PET-MAD, first guess at the structure, which DFT may not use (40 atoms): 16 s on 4 vCPUs (AMD EPYC).", "revPBE+D3 single point, 2 runs (40 atoms): 11 s (5×5×5 k-mesh) and 26 s (3×3×3 k-mesh, spin-polarised) on 4 vCPUs.", "revPBE+D3 relaxation (40 atoms, 3×3×3 k-mesh, 7 steps): 13 s on 4 vCPUs (AMD EPYC).", "revPBE+D3 single point with band energies, 2 runs (40 atoms, 3×3×3 k-mesh): 7 s (bands at 2 k-points) and 13 s (bands at 15 k-points) on 4 vCPUs (AMD EPYC).", "s-dftd3, D3 dispersion energies at several volumes (40 atoms): 1 s on 4 vCPUs (AMD EPYC).", "Together these used 5.8 vCPU-minutes."]}}